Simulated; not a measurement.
{"formula": "TlS2O6F2", "space_group": "P-3", "property": "effective masses", "method": {"name": "r²SCAN+rVV10 without spin–orbit coupling or phonons, as the bare bands' conductivity masses, averaged over each edge's carriers at 300 K", "program": "The DFT code and BoltzTraP2 26.3.1"}, "notes": ["A carrier's mass is the harmonic mean over directions.", "The distance to the next band is the least at one k-point, among the states within 0.1 eV of the edge.", "Spin–orbit coupling on its heavy atoms can change the masses markedly.", "The moments are held in their order, which a real crystal may have lost at 300 K. Another order, even of nearly the same energy, can halve or double a heavy mass.", "Values are capped at 50 mₑ. A heavier mass is only rough, and the interpolation's noise can make it far too light.", "The remaining notes are on the crystal's structure and ground state.", "r²SCAN+rVV10 can choose the wrong magnetic order, or give one to a crystal that really has none."], "caution": "Some of these results are doubtful; see the notes after them.", "structure": {"cell": {"a": 5.242, "c": 7.159}, "sites": [["Tl", "1a", 0, 0, 0], ["S", "2d", "1/3", "2/3", 0.2485], ["O", "6g", 0.0535, 0.4101, 0.1999], ["F", "2d", "1/3", "2/3", 0.4665]], "relaxed_in": "r²SCAN+rVV10", "starting_structure": "a calculated one from the Alexandria database"}, "values": {"electron_mass_mₑ": 14, "electron_masses_by_direction_mₑ": {"in the ab plane": 9.4, "along c": "over 50"}, "electron_density_of_states_mass_mₑ": 14, "effective_density_of_conduction_states_at_300_K_per_cm3": 1.3e+21, "distance_to_the_next_conduction_band_of_its_spin_eV": 4.7, "hole_mass_mₑ": 12, "hole_masses_by_direction_mₑ": {"in the ab plane": 8.1, "along c": "over 50"}, "hole_density_of_states_mass_mₑ": 15, "effective_density_of_valence_states_at_300_K_per_cm3": 1.5e+21, "distance_to_the_next_valence_band_of_its_spin_eV": 1.38}, "ground_state": {"method": "r²SCAN+rVV10", "program": "dft", "energy_above_hull_meV_per_atom": 52, "magnetic_order": "antiferromagnetic", "kind_of_order_is_decided_in_this_method": false}, "notes_on_the_results": {"notes": ["Electrons: 9.45 mₑ in the ab plane and over 3900 along c, with a harmonic mean of 14.2. Their density-of-states mass, with all bands and valleys, is 13.5 mₑ. At the edge's own wavevector, the next band of its spin lies 5.65 eV higher. Among the states within 0.1 eV of the edge, that vertical distance falls to about 4.70 eV.", "Holes: 8.14 mₑ in the ab plane and 300 along c, with a harmonic mean of 12.1. Their density-of-states mass, with all bands and valleys, is 15.5 mₑ. At the edge's own wavevector, the next band of its spin lies 1.82 eV lower. Among the states within 0.1 eV of the edge, that vertical distance falls to about 1.38 eV.", "The gap of these bands, 0.55 eV, is well under HSE06's, 1.36, so their edges may be other states than the real ones, or have other shapes.", "The magnetic cell is twice as large as the crystal's primitive cell. That folds the bands, so the next band can be the same one, brought from another wavevector.", "The remaining notes are on the crystal's structure and ground state.", "The crystal's relaxation moved far from the starting structure.", "The magnetic order is undecided, since the lowest states are too close to rank with confidence.", "The gap depends on the order: in r²SCAN+rVV10 and on the same k-points, another state, with a net moment of 1.0 μB per formula unit, has a gap that is 0.11 eV narrower.", "Where a spin is spread over several atoms, as here, the gap in r²SCAN+rVV10 was typically about half of HSE06's in our tests.", "By the formula's charges, its Tl has a partly filled s shell, so in the real crystal those ions may split into two valences, and have no moments. In our tests the lowest forms of BaBiO₃, SrBiO₃ and BiO₂ had two Bi sites and no moments."], "on_the_method": {"known_error": "We have no test on magnets or on bands as narrow as its electrons' and holes', whose masses depend strongly on the functional, and whose real carriers often hop as small polarons."}}, "run_times": {"this_property": ["r²SCAN+rVV10 single point with band energies, 5 runs (22 atoms, 147 k-points, spin-polarised): from 11 s (bands at 2 k-points) to 67 s (bands at 320 k-points) on 16 vCPUs (Intel Xeon), summing to 3.0 min.", "BoltzTraP2, band interpolation and Boltzmann transport (22 atoms, 4 bands, 201 irreducible k-points): 2 s on 4 vCPUs (AMD EPYC).", "Together these used 48 vCPU-minutes."]}}